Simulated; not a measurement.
{"material": "amorphous SiO₂/largely crystalline HfO₂ with an oxide layer of 75% Sm and 25% Zr", "family": "dipole layers between amorphous silica and largely crystalline hafnia", "design": {"dopant": "Zr", "codopant": "Sm", "share": 75}, "added_cations_1e14_per_cm2": {"Sm": 5.44, "Zr": 1.81}, "method": "Learned potentials made this structure. NEP89 quenched the two films, and PET-MAD relaxed them, and then, with every mass set to 25 u, melted the middle of the stack at 5000 K, held it at 3200 K for 4.5 ps, cooled it to 1400 K in 9 ps and then to 100 K, and relaxed it. r²SCAN in our DFT code at 500 eV (PAW, Γ point, dipole correction) then relaxed it for up to 12 steps, towards 0.12 eV/Å. Atoms tagged 0 stayed where the potentials put them, and those tagged 2 moved as one body. The undoped stacks' and crystalline oxides' values were calculated beforehand in our DFT code, with the same PAW files. A threshold shift is the vacuum step of a blank, which is the same stack with a layer of HfO₂, less this stack's. The learned potential is poor for open 4f shells, so it melted Y in place of Sm, and only the DFT relaxation tells the two apart. There Sm is trivalent, with its 4f electrons held in the core, so their levels are left out of the gap.", "check_against_measurements": "This method missed its check: for six elements, differences between mean shifts were 0.32 V off, where 0.25 was allowed and predicting no change gives 0.44. That supports a large change's direction, and not its size. The other quantities are unchecked. No measured shift was compared for Sm. No measured shift was compared for Zr.", "limits": "There is no silicon channel, gate metal or fixed charge, and the layer was put at the interface by hand. The potentials have no explicit long-range electrostatics. PET-MAD's energies favour large dipoles more than r²SCAN's do, so it probably exaggerates differences between layers. The slab's free faces can set its gap. The melt's height is fixed by an assumed volume for each oxide, which the added thickness mostly repeats.", "note": "This is one small glass. Its step scatters from glass to glass by 0.6 to 1.2 V, depending on the layer, so only the mean of many is a prediction. A state's shares are as our DFT code divides it among the atoms, and another division would give other shares.", "caution": "Some of these results are doubtful; see the notes after them.", "zero_of_the_shifts": "The blank only adds HfO₂ to HfO₂, which should shift nothing, yet its vacuum step lies 0.26 ± 0.05 V from that of the stack with no layer, for an unknown cause. So the zero of these shifts is unsure by about that much, and those from the blank were mostly more negative than the measured ones.", "threshold_shift_of_all_cells_V": {"mean": -0.406, "standard_error": 0.067, "cells": 128, "mean_from_the_stack_with_no_layer": -0.142}, "r2SCAN": {"vacuum_step_hafnia_less_silica_eV": -1.584, "slab_gap_eV": 4.137, "highest_filled_state_shares": {"Si": 0.03, "O": 0.95, "Hf": 0.0, "Zr": 0.0, "Sm": 0.02}, "lowest_empty_state_shares": {"Si": 0.01, "O": 0.49, "Hf": 0.18, "Zr": 0.2, "Sm": 0.11}, "threshold_shift_V": 0.211, "largest_force_left_eV_per_angstrom": 0.031, "dopants": {"Sm": {"effective_coordination_number": 5.19, "oxygen_bond_angstrom": 2.3, "share_of_its_oxygens_on_Si": 0.41, "share_of_its_oxygens_on_Hf": 0.59}, "Zr": {"effective_coordination_number": 4.56, "oxygen_bond_angstrom": 2.049, "share_of_its_oxygens_on_Si": 0.36, "share_of_its_oxygens_on_Hf": 0.64}}, "Si_O_Si_bridges": 42, "oxygens_on_one_Si": 12, "O_O_bonds": 0}, "structure_from_the_learned_potentials": {"cell_angstrom": [10.5, 10.5, 29.0], "elements": "Si Si Si O Si O Si O O O O Si Si Si Si O O Si O Si Si O O Si O Si O O Si O O Si O Si O Si Si O Si Si Si O O O O O O O O Si O O O O Si O O O O O O O O O O O O O O O O O O Hf Hf O O O O O O O O O Hf O O O O O O O O Hf O O O Hf O Hf O O Hf O Hf Hf Hf O O O Hf O O Hf Hf O O Hf O O Hf Hf O O O Hf Hf O O Hf Hf O Hf O O O O Hf Hf O O Hf O O O O Zr O O O O Zr Sm Sm O O O Sm O Sm Sm O O Sm O", "tags": "101111000111011101011101101001101000010001110000010101001001000001010111211112112111222122212111221211221122222222112222112121111211212112121221111111111111111111111", "positions_angstrom": [[2.774, 6.1, 11.331], [4.583, 10.281, 6.113], [5.401, 5.102, 12.114], [3.472, 2.325, 11.332], [0.191, 7.188, 12.137], [8.148, 3.923, 10.121], [7.96, 3.932, 8.499], [3.571, 0.845, 5.355], [2.392, 4.998, 7.617], [6.0, 1.605, 11.183], [5.81, 6.92, 9.641], [6.982, 7.204, 10.719], [2.43, 1.911, 5.872], [2.762, 0.833, 11.27], [4.916, 2.621, 10.559], [3.012, 0.473, 9.705], [4.439, 0.126, 7.716], [0.808, 4.198, 12.224], [9.932, 1.533, 7.371], [8.49, 1.024, 13.815], [10.108, 1.399, 11.171], [4.129, 6.076, 12.233], [4.771, 2.489, 8.894], [0.281, 0.866, 15.753], [5.228, 4.191, 10.798], [3.667, 1.329, 8.518], [3.028, 6.519, 9.794], [2.744, 3.464, 5.444], [8.448, 7.494, 6.67], [6.825, 8.639, 11.36], [0.4, 5.234, 16.108], [3.612, 7.319, 6.4], [1.233, 3.882, 13.723], [7.721, 10.218, 5.932], [0.664, 5.128, 5.751], [2.115, 6.365, 8.449], [6.062, 6.389, 8.139], [9.168, 0.794, 12.377], [2.249, 4.91, 5.992], [8.604, 1.15, 8.225], [9.87, 1.815, 5.768], [2.055, 4.634, 11.304], [10.334, 7.978, 10.745], [8.37, 6.706, 10.011], [9.361, 3.34, 5.43], [0.924, 1.578, 5.303], [7.606, 2.42, 8.04], [9.434, 7.773, 7.948], [8.337, 8.736, 5.629], [9.81, 7.188, 9.402], [4.711, 6.505, 7.278], [7.109, 0.211, 14.037], [7.852, 10.403, 7.544], [1.116, 0.853, 11.36], [9.651, 4.77, 6.174], [9.295, 4.494, 7.746], [0.588, 6.252, 9.037], [6.132, 10.405, 5.586], [3.072, 6.178, 5.344], [8.357, 2.62, 14.109], [4.128, 8.732, 5.814], [7.008, 7.414, 7.364], [8.808, 6.131, 5.839], [6.715, 4.896, 8.128], [2.352, 7.602, 7.41], [0.017, 2.46, 15.931], [8.712, 0.802, 5.188], [1.819, 7.1, 12.178], [2.51, 1.845, 7.499], [9.284, 1.075, 9.785], [6.77, 6.023, 11.897], [10.284, 3.023, 11.618], [8.677, 1.691, 23.738], [3.187, 6.92, 19.64], [8.503, 10.252, 19.664], [3.441, 5.004, 15.534], [8.724, 5.272, 14.483], [8.647, 3.442, 21.784], [4.424, 3.381, 17.999], [9.85, 8.737, 20.041], [0.992, 8.677, 23.812], [4.5, 8.656, 20.066], [9.724, 6.992, 17.986], [4.475, 5.247, 20.068], [4.802, 5.179, 22.268], [8.681, 8.684, 23.748], [8.644, 10.431, 21.792], [1.82, 3.755, 17.778], [5.921, 3.433, 21.972], [3.431, 1.684, 23.75], [8.65, 6.942, 21.783], [1.983, 1.77, 19.784], [0.677, 6.936, 21.983], [3.009, 3.489, 19.556], [6.104, 1.48, 16.324], [6.467, 8.825, 16.446], [3.433, 8.675, 23.738], [7.391, 6.933, 23.364], [9.326, 4.046, 17.866], [10.057, 5.188, 22.27], [10.248, 5.512, 12.08], [6.745, 0.029, 18.475], [7.386, 3.437, 23.364], [3.398, 6.913, 21.79], [8.436, 6.886, 19.653], [3.003, 0.126, 19.76], [10.057, 8.682, 22.281], [3.392, 10.436, 21.794], [3.392, 3.424, 21.785], [3.431, 5.17, 23.744], [10.058, 1.685, 22.276], [0.99, 1.686, 23.807], [0.988, 5.185, 23.802], [7.389, 10.435, 23.372], [5.881, 8.48, 18.444], [6.922, 4.216, 16.382], [0.669, 3.435, 21.986], [2.142, 10.431, 23.382], [6.242, 8.68, 23.796], [0.67, 10.432, 21.998], [8.613, 3.496, 19.687], [0.539, 5.249, 18.324], [6.236, 5.184, 23.794], [9.367, 1.6, 20.053], [8.678, 5.192, 23.735], [8.834, 3.88, 15.818], [5.464, 1.677, 18.295], [7.037, 6.902, 18.162], [6.946, 2.825, 18.909], [2.141, 6.927, 23.375], [0.444, 8.713, 18.023], [4.582, 1.61, 20.141], [4.8, 1.684, 22.274], [1.816, 6.87, 18.071], [6.238, 1.69, 23.797], [9.284, 0.344, 15.17], [7.275, 8.593, 19.972], [4.809, 8.679, 22.272], [1.869, 3.73, 15.673], [5.916, 10.434, 21.988], [3.701, 9.031, 15.487], [2.141, 3.431, 23.373], [5.923, 6.929, 21.974], [7.408, 5.164, 19.982], [3.892, 0.244, 17.908], [1.96, 8.967, 19.358], [7.411, 10.427, 16.382], [4.401, 7.039, 17.954], [1.025, 0.19, 17.082], [9.1, 9.857, 17.716], [10.043, 7.783, 13.44], [2.941, 0.211, 15.96], [5.971, 5.004, 18.391], [8.238, 4.246, 12.246], [1.396, 0.544, 14.66], [0.916, 8.191, 16.127], [1.968, 5.185, 19.89], [9.742, 7.005, 15.391], [5.861, 4.171, 13.336], [2.938, 7.13, 16.148], [5.765, 10.27, 12.231], [9.9, 5.226, 20.104], [3.33, 2.223, 15.543], [5.173, 3.474, 15.314], [3.602, 10.358, 12.222]]}, "structure_after_r2SCAN": {"cell_angstrom": [10.5, 10.5, 29.0], "elements": "Si Si Si O Si O Si O O O O Si Si Si Si O O Si O Si Si O O Si O Si O O Si O O Si O Si O Si Si O Si Si Si O O O O O O O O Si O O O O Si O O O O O O O O O O O O O O O O O O Hf Hf O O O O O O O O O Hf O O O O O O O O Hf O O O Hf O Hf O O Hf O Hf Hf Hf O O O Hf O O Hf Hf O O Hf O O Hf Hf O O O Hf Hf O O Hf Hf O Hf O O O O Hf Hf O O Hf O O O O Zr O O O O Zr Sm Sm O O O Sm O Sm Sm O O Sm O", "tags": "101111000111011101011101101001101000010001110000010101001001000001010111211112112111222122212111221211221122222222112222112121111211212112121221111111111111111111111", "positions_angstrom": [[2.72, 6.216, 11.326], [4.583, 10.281, 6.113], [5.346, 5.254, 11.973], [3.398, 2.448, 11.26], [0.118, 7.262, 12.064], [8.118, 3.908, 10.088], [7.96, 3.932, 8.499], [3.571, 0.845, 5.355], [2.392, 4.998, 7.617], [5.962, 1.819, 11.235], [5.815, 6.973, 9.616], [7.029, 7.271, 10.644], [2.43, 1.911, 5.872], [2.726, 0.937, 11.268], [4.858, 2.757, 10.527], [3.089, 0.474, 9.748], [4.439, 0.126, 7.716], [0.74, 4.282, 12.085], [9.932, 1.533, 7.371], [8.45, 1.048, 13.703], [10.105, 1.465, 11.086], [4.09, 6.23, 12.206], [4.771, 2.489, 8.894], [0.188, 0.866, 15.62], [5.097, 4.36, 10.657], [3.667, 1.329, 8.518], [3.0, 6.626, 9.794], [2.744, 3.464, 5.444], [8.448, 7.494, 6.67], [6.961, 8.74, 11.203], [0.203, 5.301, 15.92], [3.612, 7.319, 6.4], [1.047, 3.912, 13.594], [7.721, 10.218, 5.932], [0.664, 5.128, 5.751], [2.115, 6.365, 8.449], [6.062, 6.389, 8.139], [9.158, 0.882, 12.29], [2.249, 4.91, 5.992], [8.604, 1.15, 8.225], [9.87, 1.815, 5.768], [2.05, 4.736, 11.271], [10.356, 8.043, 10.648], [8.397, 6.673, 9.99], [9.361, 3.34, 5.43], [0.924, 1.578, 5.303], [7.606, 2.42, 8.04], [9.434, 7.773, 7.948], [8.337, 8.736, 5.629], [9.826, 7.173, 9.374], [4.711, 6.505, 7.278], [7.062, 0.246, 13.896], [7.852, 10.403, 7.544], [1.096, 0.906, 11.278], [9.651, 4.77, 6.174], [9.295, 4.494, 7.746], [0.588, 6.22, 9.019], [6.132, 10.405, 5.586], [3.072, 6.178, 5.344], [8.252, 2.62, 14.042], [4.128, 8.732, 5.814], [7.008, 7.414, 7.364], [8.808, 6.131, 5.839], [6.715, 4.896, 8.128], [2.352, 7.602, 7.41], [-0.084, 2.458, 15.783], [8.712, 0.802, 5.188], [1.75, 7.18, 12.207], [2.51, 1.845, 7.499], [9.262, 1.06, 9.752], [6.72, 6.159, 11.846], [10.293, 3.09, 11.433], [8.468, 1.779, 23.488], [3.0, 7.02, 19.397], [8.319, 10.341, 19.43], [3.294, 5.013, 15.316], [8.595, 5.309, 14.305], [8.438, 3.53, 21.534], [4.211, 3.405, 17.734], [9.652, 8.82, 19.814], [0.783, 8.765, 23.562], [4.326, 8.739, 19.828], [9.554, 7.072, 17.798], [4.264, 5.315, 19.826], [4.592, 5.267, 22.018], [8.471, 8.771, 23.498], [8.435, 10.518, 21.542], [1.645, 3.851, 17.588], [5.712, 3.52, 21.722], [3.222, 1.771, 23.5], [8.441, 7.029, 21.532], [1.807, 1.85, 19.532], [0.468, 7.023, 21.732], [2.825, 3.58, 19.322], [5.827, 1.462, 16.081], [6.38, 8.901, 16.186], [3.223, 8.762, 23.488], [7.182, 7.02, 23.114], [9.199, 4.079, 17.678], [9.848, 5.275, 22.019], [10.209, 5.599, 11.95], [6.589, 0.121, 18.239], [7.176, 3.525, 23.114], [3.189, 7.0, 21.54], [8.235, 6.986, 19.419], [2.811, 0.201, 19.511], [9.848, 8.77, 22.031], [3.182, 10.524, 21.543], [3.183, 3.511, 21.534], [3.221, 5.258, 23.494], [9.848, 1.772, 22.026], [0.781, 1.773, 23.556], [0.778, 5.273, 23.552], [7.179, 10.522, 23.122], [5.691, 8.594, 18.195], [6.852, 4.212, 16.162], [0.46, 3.522, 21.736], [1.933, 10.518, 23.131], [6.032, 8.768, 23.546], [0.461, 10.52, 21.748], [8.402, 3.574, 19.455], [0.359, 5.347, 18.122], [6.027, 5.271, 23.543], [9.176, 1.686, 19.818], [8.468, 5.279, 23.485], [8.778, 3.925, 15.655], [5.267, 1.736, 18.066], [6.892, 7.05, 17.882], [6.756, 2.88, 18.661], [1.931, 7.014, 23.125], [0.296, 8.783, 17.838], [4.387, 1.675, 19.895], [4.591, 1.772, 22.024], [1.631, 6.977, 17.843], [6.029, 1.778, 23.547], [9.201, 0.338, 15.035], [7.071, 8.692, 19.734], [4.599, 8.766, 22.021], [1.719, 3.782, 15.516], [5.707, 10.521, 21.737], [3.618, 9.084, 15.2], [1.932, 3.518, 23.123], [5.714, 7.017, 21.723], [7.21, 5.262, 19.717], [3.767, 0.208, 17.684], [1.776, 9.012, 19.219], [7.273, 10.52, 16.172], [4.225, 7.145, 17.711], [0.957, 0.22, 16.939], [8.957, 9.933, 17.503], [9.852, 7.876, 13.286], [2.867, 0.254, 15.699], [5.764, 5.119, 18.072], [8.136, 4.252, 12.223], [1.254, 0.506, 14.491], [0.673, 8.285, 15.913], [1.773, 5.286, 19.672], [9.33, 7.18, 15.285], [5.809, 4.254, 13.131], [2.712, 7.181, 15.801], [5.713, 10.312, 12.095], [9.696, 5.317, 19.876], [3.104, 2.267, 15.324], [5.044, 3.459, 15.064], [3.514, 10.539, 12.326]]}, "notes_on_the_results": {"known_limit": "Where our DFT code holds a lanthanide's 4f shell in the core, it uses pslibrary's PAW files with an added f projector. That projector was set by agreement with VASP, so a repeat in VASP isn't wholly independent. "}, "run_times": ["melt and quench of 2 cells with the learned potential PET-MAD, 64 runs (165 atoms): 2,221 to 6,675 s each on 4 vCPUs (AMD EPYC, Intel Xeon).", "r²SCAN relaxation in our DFT code, 128 runs (165 atoms): 161 to 1,222 s each on 16 vCPUs (AMD EPYC, Intel Xeon).", "HSE06 single point in our DFT code, 4 runs (165 atoms): 526 to 1,057 s each on 16 vCPUs (AMD EPYC, Intel Xeon)."]}